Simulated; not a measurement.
{"formula": "La3CuAg2", "space_group": "P4/mmm", "property": "relaxed structure and formation energy", "method": {"name": "r²SCAN", "program": "dft", "known_error": "On alloys and other crystals with few anions or none in our tests, it missed measured formation enthalpies by 0.05 eV per atom and volumes by 1.5% on average. Its competing phases and elements may have used any of our builds. Put on one zero, their energies agreed within 0.13 meV per atom in nine of ten, but about one magnetic run in fifty ended in another state."}, "notes": ["A learned potential took the relaxation's first steps, and DFT finished it. No distortion of lower symmetry was looked for, except any that an order of spins or orbitals brings, so the crystal may be unstable against one.", "The hull is built from a list of measured and predicted phases of these elements, in the same method. Most of those were relaxed by a learned potential and then loosely by DFT, which in a few left the potential's cell as it was.", "In our tests the cohesive energies of 22 transition metals missed by 0.4 eV per atom on average, and a compound carries its elements' errors in proportion.", "The states at the Fermi level are averaged over about 0.1 eV.", "A label such as La1 counts that element's sites, in the structure's order.", "The formation energy is relative to double hcp La, fcc Cu and fcc Ag.", "Our list of phases has no other structure of this formula, so none was compared."], "structure": {"cell": {"a": 3.748, "c": 11.341}, "sites": [["La", "1a", 0, 0, 0], ["La", "2g", 0, 0, 0.3464], ["Cu", "1d", 0.5, 0.5, 0.5], ["Ag", "2h", 0.5, 0.5, 0.1722]], "relaxed_in": "r²SCAN", "before_relaxation": {"source": "a calculated one from the Alexandria database", "space_group": "P4/mmm", "cell": {"a": 3.745, "c": 11.484}, "sites": [["La", "1a", 0, 0, 0], ["La", "2g", 0, 0, 0.346], ["Cu", "1d", 0.5, 0.5, 0.5], ["Ag", "2h", 0.5, 0.5, 0.1724]]}}, "values": {"formation_energy_eV_per_atom": -0.209, "energy_above_hull_meV_per_atom": 24, "cohesive_energy_eV_per_atom": 3.78, "band_gap_eV": 0.0, "states_at_fermi_level_per_eV_per_atom": 0.77, "unenhanced_sommerfeld_coefficient_mJ_per_K2_per_mol_of_atoms": 1.81, "density_g_per_cm3": 7.25, "volume_Å3_per_atom": 26.55, "magnetic_order": "none", "dimensions_of_bonding": 3, "is_polar": false, "nearest_neighbours_Å": {"La–Cu": 3.17, "La–Ag": 3.29}, "neighbours": {"La1": "8 Ag at 3.29 Å and 6 La (4 at 3.75 and 2 at 3.93 Å)", "La2": "4 Cu at 3.17 Å, 4 Ag at 3.31 Å and 6 La (1 at 3.48, 4 at 3.75 and 1 at 3.93 Å)", "Cu": "8 La at 3.17 Å [cube]", "Ag": "8 La (4 at 3.29 and 4 at 3.31 Å), 1 Cu at 3.72 Å and 4 Ag at 3.75 Å"}, "shortest_distances_of_other_pairs_Å": {"Cu–Cu": 3.75}, "lowest_mixture_of_other_formulas": [{"formula": "LaAg", "space_group": "Pnma", "share_of_atoms": 0.667, "formation_energy_eV_per_atom": -0.268, "structure_is_by_analogy": true}, {"formula": "LaCu", "space_group": "Pnma", "share_of_atoms": 0.333, "formation_energy_eV_per_atom": -0.162, "structure_is_from": "the Materials Project"}], "energy_above_that_mixture_meV_per_atom": 24}, "notes_on_the_results": {"notes": ["The relaxed crystal is itself among the listed phases, one from Alexandria.", "No lower state came from starting with parallel or opposed spins."]}, "run_times": {"relaxation_and_ground_state": ["The learned potential PET-MAD, first guess at the structure, which DFT may not use (6 atoms): 15 s on 4 vCPUs (AMD EPYC).", "r²SCAN single point, 13 runs: from 8 s (6 atoms, 196 k-points, light settings) to 30 s (12 atoms, 98 k-points, spin-polarised, light settings) on 4 vCPUs (AMD EPYC), summing to 3.5 min.", "r²SCAN relaxation (6 atoms, 256 k-points, 4 steps): 14 s on 4 vCPUs (AMD EPYC).", "r²SCAN single point with band energies (6 atoms, 288 k-points, bands at 149 k-points): 23 s on 4 vCPUs (AMD EPYC).", "Together these used 18 vCPU-minutes."]}}